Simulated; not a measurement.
{"subject": "A step of wet etching: the Si–O bond of Si(OSiH₃)(OH)₂–OSiH₃, attacked in water by H₃O⁺ (hydrolysis), with 4 further water molecules", "context": "The cluster is a free molecule that stands for one site of SiO₂, with no lattice to hold it. The etchant is met in acid baths. Clusters and etchants are crossed systematically, so this needn't be a workable etch, and one step's rate isn't a film's etch rate.", "cluster_smiles": "O[Si:1](O)(O[SiH3])[O:2][SiH3]", "etchant_smiles": "[OH3+:3]", "numbered_atoms": "1 is the centre, 2 leaves it, and 3 or an atom like it attacks. Protons on N, O, S and halogens are free to move, so the names are of the starting forms.", "total_charge": 1, "method": {"search": "A learned potential (OrbMol-v2), with a correction for the solvent that we fitted to DFT, searched at random for the complexes, intermediates and saddles, with protons passing directly or by way of the other molecules. It kept only paths on which the named etchant breaks the named bond, though a water may bind the centre too, and which leave the cluster's other bonds whole. So an attack by another of the molecules, on another bond or on a capping group may be faster. Most of that search ran on a quicker network that we taught to copy the potential, which then refined the lowest. All structures are closed shells, so no path by way of radicals, or of the solid's own electrons and holes, was searched.", "structures_and_vibrations": "B3LYP-D4 in PySCF, in a C-PCM continuum of water with SMD's radii (but at least 2 Å for metals), then converged the lowest candidates, followed each saddle downhill to both its ends by relaxations in short steps, and gave the vibrations, by differences of its forces. Its basis is def2-SVP on H to F, and def2-TZVP on heavier atoms without the main groups' f functions, with diffuse functions on N, chalcogens and halogens. Every structure, vibration and energy here is from DFT or beyond. ", "energies": "Final energies are single points by PySCF, in the def2-TZVPD basis with density fitting, in SMD's continuum of water at 25 °C, with SMD18's radii for Br and I and at least 2 Å for each metal. Elements past Kr have def2's scalar-relativistic core potentials, and there is no other relativity, no spin–orbit coupling and no counterpoise correction. The second continuum is C-PCM, with 1.2 times the van der Waals radii (1.32 Å for H, and at least 2.4 Å for metals) and no surface tensions. The values in a vacuum are on the same structures. There most ions with two or more negative charges don't bind their last electrons, which only the basis holds in. CCSD(T) is a composite estimate of its basis limit in a vacuum, with ωB97M-V's solvation energy added: Hartree–Fock in quadruple zeta, MP2's correlation extrapolated from triple and quadruple zeta (both by PySCF), and Psi4's DLPNO-CCSD(T) less its local MP2 in triple zeta, with its normal cut-offs, but for a tight one on pairs and looser ones on triples. The bases are jun-cc-pV(n+d)Z for H, B to F and Al to Cl, cc-pwCVnZ for the d block, and aug-cc-pwCVnZ less its highest diffuse shell for the heavier p block, with core potentials from Cu on. The d block's outer cores and the heavier p block's d shells are correlated, and other cores are frozen. On 14 small reactions of ours, the local approximation was 0.014 eV (0.6% of their mean size) from canonical CCSD(T) on average, and at most 0.04 eV (3%), and bound every complex a little too weakly.", "charges_and_bond_orders": "Charges, Wiberg's bond orders (both in intrinsic atomic orbitals) and frontier levels are ωB97M-V's in SMD. Atoms are numbered by their lines in that point's own structure, and angles are in degrees.", "free_energies": "A free energy adds to each method's energy the zero-point and thermal terms of a rigid rotor and harmonic oscillator, with Grimme's free-rotor entropy for soft modes, at 1 mol/L. Each state is the lowest arrangement that was found for it, with no symmetry number or entropy of conformers, so values are for one bond. Changes of conformer and of hydrogen bonds, the moves of protons away from an intermediate's centre or within the reactants' and products' complexes, and a metal's uptake of water are all taken to be fast.", "barriers_and_rates": "The barrier is the largest rise in free energy along the path, from the separate reactants, their complex, or any intermediate that is reached before that rise's top. B3LYP-D4, with estimated thermal terms, judges which minima off the path are so reached. But where such a minimum seemed deep enough to raise the barrier, and its way in lay within about 30 kJ/mol of that top, ωB97M-V at 25 °C settles it for all methods. Every method's barrier is along the path that is lowest by ωB97M-V, which needn't be its own lowest. Rates are Eyring's, with no tunnelling or recrossing. The continuum is that of pure water at 25 °C at every temperature, which is a rough stand-in for a hot or concentrated bath, and its own entropy is counted in the energy. Bringing molecules together costs a gas's entropy here, so a barrier from the separate reactants probably grows too fast with temperature, by roughly 15 kJ/mol in 100 K, and these rates give no reliable activation energy."}, "known_errors": "These calculations missed their check against measurements, in every method. On 31 measured rates of molecules in water, ωB97M-V's barriers are 13 kJ/mol (17%) off on average, which is over a hundredfold in rate. It orders 49 of 53 clearly different pairs of molecules' rates rightly, but its differences are about as far off as the measured ones are large. Against 19 etch rates of Si, Ge and their compounds, each taken as one site's barrier, it's 27 kJ/mol (30%) off, and orders only 16 of 21 clear pairs rightly, so it doesn't predict selectivities. Its 22 activation energies are 30 kJ/mol (51%) too low on average. No molecule tested an oxidation, fluoride's attack on Si, or any bond of Si or Ge but Si–O, and nothing tested HfO₂, ZrO₂, a low-k film or any III–V compound but AlN. For Si–O bonds, ωB97M-V's barriers are 13 kJ/mol (19%) too high on average for four methylsiloxanes with H₃O⁺ and OH⁻, but 30 (30%) too low against six etch rates of silica. H₃O⁺ has to stay beside the bond, and one of its own few waters attacks, so its barrier is probably higher than in a bath. Water's own path also runs in such a bath, so a barrier above water's doesn't mean that this etchant slows the step. In our own tests, three new searches in place of the one, with an earlier and less thorough way of following them up, moved 102 barriers by 4 kJ/mol (6%) on average, 13 of them by over 10, and by at most 26. Converging and vibrating the structures again in a triple-zeta basis on every atom moved 21 smaller cases' barriers by 1.2 kJ/mol (1.4%) on average, and by at most 4. The forces leave out the grid's response. Adding it, on a finer grid, moved 34 structures' free energies by 0.3 kJ/mol on average (0.4% of a typical barrier), and by at most 3.", "separate_reactants": {"about": "The zero of every level is the cluster alone at 1 mol/L, and the etchant together with its waters at 1 mol/L, each in the continuum.", "cluster": {"centre": "Si2", "centre's_charge": 1.96, "centre's_neighbours": [{"atoms": "Si2–O6", "group": "O(Si), which leaves", "length_ang": 1.619, "bond_order": 0.73, "charge": -1.02, "hydrogen_bonds_accepted": 0}, {"atoms": "Si2–O1", "group": "OH", "length_ang": 1.633, "bond_order": 0.76, "charge": -0.91, "hydrogen_bonds_accepted": 0, "angle_from_the_leaving_atom": 105}, {"atoms": "Si2–O3", "group": "OH", "length_ang": 1.636, "bond_order": 0.75, "charge": -0.91, "hydrogen_bonds_accepted": 0, "angle_from_the_leaving_atom": 112}, {"atoms": "Si2–O4", "group": "O(Si)", "length_ang": 1.619, "bond_order": 0.72, "charge": -1.02, "hydrogen_bonds_accepted": 0, "angle_from_the_leaving_atom": 111}], "highest_filled_eV": -11.099, "lowest_empty_eV": 0.637, "imaginary_modes_counted_as_real_per_cm": ["16i"]}, "etchant_with_its_waters": {"molecules": "H₃O⁺ + 4 H₂O", "highest_filled_eV": -11.973}}, "mechanism": "associative: the centre takes a new group, and the bond breaks afterwards", "lowest_path_found": [{"point": "the reactants' complex", "molecules": "Si₃H₈O₄ + H₃O⁺ + 4 H₂O", "free_energy_at_25_C_kJ_per_mol": {"ωB97M-V": 24.0, "PBE0-D3(BJ)": 17.8, "r²SCAN-D4": 17.6, "LC-ωPBE-D3(BJ)": 23.9, "ωB97M-V in C-PCM": 27.3}, "energy_without_thermal_terms_by_ωB97M-V_kJ_per_mol": -43.0, "centre": "Si2", "centre's_charge": 1.94, "centre's_neighbours": [{"atoms": "Si2–O6", "group": "O(Si), which leaves", "length_ang": 1.618, "bond_order": 0.73, "charge": -1.01, "hydrogen_bonds_accepted": 0}, {"atoms": "Si2–O1", "group": "OH", "length_ang": 1.622, "bond_order": 0.79, "charge": -0.92, "hydrogen_bonds_accepted": 0, "angle_from_the_leaving_atom": 109}, {"atoms": "Si2–O3", "group": "OH", "length_ang": 1.635, "bond_order": 0.74, "charge": -0.9, "hydrogen_bonds_accepted": 1, "angle_from_the_leaving_atom": 112}, {"atoms": "Si2–O4", "group": "O(Si)", "length_ang": 1.641, "bond_order": 0.69, "charge": -1.01, "hydrogen_bonds_accepted": 1, "angle_from_the_leaving_atom": 107}], "imaginary_modes_counted_as_real_per_cm": ["5i"]}, {"point": "saddle 1", "what": "Between the two ends of its descents, Si2–O9 forms.", "unstable_mode_per_cm": "86i", "that_mode_mostly_changes": ["Si2–O9"], "free_energy_at_25_C_kJ_per_mol": {"ωB97M-V": 69.0, "PBE0-D3(BJ)": 72.5, "r²SCAN-D4": 67.5, "LC-ωPBE-D3(BJ)": 73.0, "ωB97M-V in C-PCM": 70.7}, "energy_without_thermal_terms_by_ωB97M-V_kJ_per_mol": -6.2, "note": "By ωB97M-V, with the thermal terms, it lies under a neighbouring minimum, and so is no barrier from that side.", "centre": "Si2", "centre's_charge": 1.9, "centre's_neighbours": [{"atoms": "Si2–O6", "group": "O(Si), which leaves", "length_ang": 1.652, "bond_order": 0.68, "charge": -1.0, "hydrogen_bonds_accepted": 1}, {"atoms": "Si2–O1", "group": "OH", "length_ang": 1.643, "bond_order": 0.76, "charge": -0.89, "hydrogen_bonds_accepted": 0, "angle_from_the_leaving_atom": 118}, {"atoms": "Si2–O3", "group": "OH", "length_ang": 1.667, "bond_order": 0.69, "charge": -0.85, "hydrogen_bonds_accepted": 1, "angle_from_the_leaving_atom": 115}, {"atoms": "Si2–O4", "group": "O(Si)", "length_ang": 1.668, "bond_order": 0.65, "charge": -1.03, "hydrogen_bonds_accepted": 0, "angle_from_the_leaving_atom": 100}, {"atoms": "Si2–O9", "group": "OH₂", "length_ang": 2.229, "bond_order": 0.23, "charge": -0.72, "hydrogen_bonds_accepted": 0, "angle_from_the_leaving_atom": 80}]}, {"point": "intermediate 1", "what": "an adduct", "molecules": "Si₃H₁₀O₅ + H₃O⁺ + 3 H₂O", "free_energy_at_25_C_kJ_per_mol": {"ωB97M-V": 72.2, "PBE0-D3(BJ)": 72.1, "r²SCAN-D4": 68.2, "LC-ωPBE-D3(BJ)": 73.2, "ωB97M-V in C-PCM": 79.1}, "energy_without_thermal_terms_by_ωB97M-V_kJ_per_mol": -3.8, "centre": "Si2", "centre's_charge": 1.89, "centre's_neighbours": [{"atoms": "Si2–O6", "group": "O(Si), which leaves", "length_ang": 1.699, "bond_order": 0.6, "charge": -1.01, "hydrogen_bonds_accepted": 1}, {"atoms": "Si2–O1", "group": "OH", "length_ang": 1.646, "bond_order": 0.75, "charge": -0.89, "hydrogen_bonds_accepted": 0, "angle_from_the_leaving_atom": 96}, {"atoms": "Si2–O3", "group": "OH", "length_ang": 1.667, "bond_order": 0.69, "charge": -0.87, "hydrogen_bonds_accepted": 1, "angle_from_the_leaving_atom": 97}, {"atoms": "Si2–O4", "group": "O(Si)", "length_ang": 1.632, "bond_order": 0.71, "charge": -1.01, "hydrogen_bonds_accepted": 0, "angle_from_the_leaving_atom": 100}, {"atoms": "Si2–O11", "group": "OH₂", "length_ang": 2.17, "bond_order": 0.26, "charge": -0.72, "hydrogen_bonds_accepted": 0, "angle_from_the_leaving_atom": 178}], "imaginary_modes_counted_as_real_per_cm": ["66i"]}, {"point": "saddle 2", "what": "Between the two ends of its descents, H26 moves from O8 to O4.", "unstable_mode_per_cm": "457i", "that_mode_mostly_changes": ["O8–H26", "O4–H26"], "free_energy_at_25_C_kJ_per_mol": {"ωB97M-V": 73.4, "PBE0-D3(BJ)": 73.4, "r²SCAN-D4": 69.1, "LC-ωPBE-D3(BJ)": 71.5, "ωB97M-V in C-PCM": 73.9}, "energy_without_thermal_terms_by_ωB97M-V_kJ_per_mol": 12.4, "note": "By ωB97M-V, with the thermal terms, it lies under a neighbouring minimum, and so is no barrier from that side.", "centre": "Si2", "centre's_charge": 1.88, "centre's_neighbours": [{"atoms": "Si2–O6", "group": "O(Si), which leaves", "length_ang": 1.647, "bond_order": 0.68, "charge": -1.01, "hydrogen_bonds_accepted": 0}, {"atoms": "Si2–O1", "group": "OH", "length_ang": 1.654, "bond_order": 0.74, "charge": -0.91, "hydrogen_bonds_accepted": 0, "angle_from_the_leaving_atom": 119}, {"atoms": "Si2–O3", "group": "OH", "length_ang": 1.657, "bond_order": 0.72, "charge": -0.88, "hydrogen_bonds_accepted": 1, "angle_from_the_leaving_atom": 120}, {"atoms": "Si2–O4", "group": "OH(Si)", "length_ang": 1.821, "bond_order": 0.47, "charge": -0.89, "hydrogen_bonds_accepted": 0, "angle_from_the_leaving_atom": 89}, {"atoms": "Si2–O10", "group": "OH₂", "length_ang": 1.89, "bond_order": 0.41, "charge": -0.7, "hydrogen_bonds_accepted": 0, "angle_from_the_leaving_atom": 90}], "other_changing_bonds": [{"atoms": "O4–H26", "length_ang": 1.175, "bond_order": 0.44}, {"atoms": "O8–H26", "length_ang": 1.243, "bond_order": 0.39}]}, {"point": "intermediate 2", "what": "an adduct", "molecules": "Si₃H₁₁O₅⁺ + 4 H₂O", "free_energy_at_25_C_kJ_per_mol": {"ωB97M-V": 77.2, "PBE0-D3(BJ)": 83.2, "r²SCAN-D4": 79.0, "LC-ωPBE-D3(BJ)": 79.6, "ωB97M-V in C-PCM": 78.3}, "energy_without_thermal_terms_by_ωB97M-V_kJ_per_mol": 7.7, "note": "It's the same molecule as intermediate 3, but for its conformer and any protons away from the centre, with a like group named as the one that leaves. So no saddle need be crossed between them.", "centre": "Si2", "centre's_charge": 1.88, "centre's_neighbours": [{"atoms": "Si2–O6", "group": "O(Si), which leaves", "length_ang": 1.643, "bond_order": 0.68, "charge": -1.02, "hydrogen_bonds_accepted": 0}, {"atoms": "Si2–O1", "group": "OH", "length_ang": 1.65, "bond_order": 0.74, "charge": -0.91, "hydrogen_bonds_accepted": 0, "angle_from_the_leaving_atom": 120}, {"atoms": "Si2–O3", "group": "OH", "length_ang": 1.639, "bond_order": 0.77, "charge": -0.92, "hydrogen_bonds_accepted": 0, "angle_from_the_leaving_atom": 119}, {"atoms": "Si2–O4", "group": "OH(Si)", "length_ang": 1.89, "bond_order": 0.4, "charge": -0.83, "hydrogen_bonds_accepted": 0, "angle_from_the_leaving_atom": 87}, {"atoms": "Si2–O10", "group": "OH₂", "length_ang": 1.855, "bond_order": 0.44, "charge": -0.7, "hydrogen_bonds_accepted": 0, "angle_from_the_leaving_atom": 91}]}, {"point": "intermediate 3", "what": "an adduct", "molecules": "Si₃H₁₁O₅⁺ + 4 H₂O", "free_energy_at_25_C_kJ_per_mol": {"ωB97M-V": 83.5, "PBE0-D3(BJ)": 83.9, "r²SCAN-D4": 80.8, "LC-ωPBE-D3(BJ)": 82.4, "ωB97M-V in C-PCM": 82.4}, "energy_without_thermal_terms_by_ωB97M-V_kJ_per_mol": 9.0, "note": "It's the same molecule as intermediate 2, but for its conformer and any protons away from the centre, with a like group named as the one that leaves. So no saddle need be crossed between them.", "centre": "Si2", "centre's_charge": 1.89, "centre's_neighbours": [{"atoms": "Si2–O6", "group": "OH(Si), which leaves", "length_ang": 1.883, "bond_order": 0.41, "charge": -0.84, "hydrogen_bonds_accepted": 0}, {"atoms": "Si2–O1", "group": "OH", "length_ang": 1.645, "bond_order": 0.74, "charge": -0.89, "hydrogen_bonds_accepted": 0, "angle_from_the_leaving_atom": 86}, {"atoms": "Si2–O3", "group": "OH₂", "length_ang": 1.848, "bond_order": 0.44, "charge": -0.71, "hydrogen_bonds_accepted": 0, "angle_from_the_leaving_atom": 179}, {"atoms": "Si2–O4", "group": "O(Si)", "length_ang": 1.627, "bond_order": 0.71, "charge": -1.02, "hydrogen_bonds_accepted": 0, "angle_from_the_leaving_atom": 92}, {"atoms": "Si2–O11", "group": "OH", "length_ang": 1.659, "bond_order": 0.72, "charge": -0.88, "hydrogen_bonds_accepted": 1, "angle_from_the_leaving_atom": 91}]}, {"point": "saddle 3", "what": "Between the two ends of its descents, Si2–O6 breaks, H14 moves from O3 to O10 and H26 moves from O10 to O9.", "unstable_mode_per_cm": "501i", "that_mode_mostly_changes": ["O3–H14", "O10–H14"], "free_energy_at_25_C_kJ_per_mol": {"ωB97M-V": 81.1, "PBE0-D3(BJ)": 79.2, "r²SCAN-D4": 74.1, "LC-ωPBE-D3(BJ)": 78.6, "ωB97M-V in C-PCM": 80.5}, "energy_without_thermal_terms_by_ωB97M-V_kJ_per_mol": 13.0, "note": "By ωB97M-V, with the thermal terms, it lies under a neighbouring minimum, and so is no barrier from that side.", "centre": "Si2", "centre's_charge": 1.89, "centre's_neighbours": [{"atoms": "Si2–O6", "group": "OH(Si), which leaves", "length_ang": 1.955, "bond_order": 0.36, "charge": -0.84, "hydrogen_bonds_accepted": 0}, {"atoms": "Si2–O1", "group": "OH", "length_ang": 1.65, "bond_order": 0.73, "charge": -0.89, "hydrogen_bonds_accepted": 0, "angle_from_the_leaving_atom": 84}, {"atoms": "Si2–O3", "group": "OH", "length_ang": 1.776, "bond_order": 0.52, "charge": -0.78, "hydrogen_bonds_accepted": 1, "angle_from_the_leaving_atom": 180}, {"atoms": "Si2–O4", "group": "O(Si)", "length_ang": 1.631, "bond_order": 0.7, "charge": -1.02, "hydrogen_bonds_accepted": 0, "angle_from_the_leaving_atom": 89}, {"atoms": "Si2–O11", "group": "OH", "length_ang": 1.665, "bond_order": 0.71, "charge": -0.88, "hydrogen_bonds_accepted": 1, "angle_from_the_leaving_atom": 88}], "other_changing_bonds": [{"atoms": "O3–H14", "length_ang": 1.217, "bond_order": 0.4}, {"atoms": "O9–H26", "length_ang": 1.57, "bond_order": 0.17}, {"atoms": "O10–H14", "length_ang": 1.196, "bond_order": 0.43}, {"atoms": "O10–H26", "length_ang": 1.021, "bond_order": 0.66}]}, {"point": "the products' complex", "molecules": "Si₂H₆O₄ + SiH₄O + H₃O⁺ + 3 H₂O", "energy_without_thermal_terms_by_ωB97M-V_kJ_per_mol": -25.6, "centre": "Si2", "centre's_charge": 1.95, "centre's_neighbours": [{"atoms": "Si2–O6", "group": "OH(Si), which leaves", "length_ang": 3.691, "bond_order": 0, "charge": -0.89, "hydrogen_bonds_accepted": 1}, {"atoms": "Si2–O1", "group": "OH", "length_ang": 1.649, "bond_order": 0.71, "charge": -0.88, "hydrogen_bonds_accepted": 1}, {"atoms": "Si2–O3", "group": "OH", "length_ang": 1.634, "bond_order": 0.74, "charge": -0.9, "hydrogen_bonds_accepted": 1}, {"atoms": "Si2–O4", "group": "O(Si)", "length_ang": 1.617, "bond_order": 0.73, "charge": -1.02, "hydrogen_bonds_accepted": 0}, {"atoms": "Si2–O11", "group": "OH", "length_ang": 1.623, "bond_order": 0.79, "charge": -0.93, "hydrogen_bonds_accepted": 0}]}], "barrier": {"range_over_the_methods_kJ_per_mol": 4.2, "that_range_as_percent_of_ωB97M-V's_barrier": 5, "by_ωB97M-V_it_runs": "from the separate reactants to saddle 3", "its_parts_by_ωB97M-V_kJ_per_mol": {"energy_in_a_vacuum": -31.2, "the_continuum": 44.2, "zero_point_energy": 5.3, "thermal_enthalpy": -5.6, "minus_T_times_entropy": 68.5}, "the_same_rise_by_the_structures'_B3LYP-D4_kJ_per_mol": 89.0}, "rates": [{"celsius": 25, "barrier_by_ωB97M-V_kJ_per_mol": 81.1, "log10_of_the_rate_per_second_with_1_mol_per_L_of_etchant": {"ωB97M-V": -1.4, "PBE0-D3(BJ)": -1.8, "r²SCAN-D4": -1.0, "LC-ωPBE-D3(BJ)": -1.2, "ωB97M-V in C-PCM": -1.3}, "log10_of_the_dilute_rate_constant_from_the_separate_reactants_by_ωB97M-V_L_per_mol_s": -1.4}, {"celsius": 80, "barrier_by_ωB97M-V_kJ_per_mol": 93.5, "log10_of_the_rate_per_second_with_1_mol_per_L_of_etchant": {"ωB97M-V": -1.0, "PBE0-D3(BJ)": -1.0, "r²SCAN-D4": -0.4, "LC-ωPBE-D3(BJ)": -0.6, "ωB97M-V in C-PCM": -0.9}}, {"celsius": 160, "barrier_by_ωB97M-V_kJ_per_mol": 111.3, "log10_of_the_rate_per_second_with_1_mol_per_L_of_etchant": {"ωB97M-V": -0.5, "PBE0-D3(BJ)": -0.2, "r²SCAN-D4": 0.3, "LC-ωPBE-D3(BJ)": -0.2, "ωB97M-V in C-PCM": -0.4}}], "net_reaction": {"about": "That bond's reaction with the neutral reagent, between separate molecules in the continuum with no explicit water, each at 1 mol/L but for water, which is pure. Against eight measured equilibria, ωB97M-V's net reactions are 28 kJ/mol (109%) too favourable for the four in which HF replaces a borate's OH, and 6 (47%) off on average for the rest.", "smiles": "O + O[Si](O)(O[SiH3])O[SiH3] >> O[SiH3] + O[Si](O)(O)O[SiH3]", "free_energy_at_25_C_kJ_per_mol": {"ωB97M-V": 6.2, "PBE0-D3(BJ)": 7.0, "r²SCAN-D4": 5.2, "LC-ωPBE-D3(BJ)": 8.9, "CCSD(T)": 8.4, "ωB97M-V in C-PCM": 6.6}, "energy_without_thermal_terms_by_ωB97M-V_kJ_per_mol": 19.2}, "other_saddles_or_held_points": {"about": "These are the structures' own B3LYP-D4 energies, with no thermal terms, above the reactants' complex. None is on the paths above.", "list": [{"between": ["the products' complex", "an adduct"], "is_a_saddle": true, "energy_kJ_per_mol": 72.6, "changing_bonds_ang": ["Si–O 2.16"]}, {"between": ["intermediate 3", "intermediate 1"], "is_a_saddle": true, "energy_kJ_per_mol": 76.0, "changing_bonds_ang": ["O–H 1.19", "O–H 1.24"]}, {"between": ["intermediate 2", "an adduct"], "is_a_saddle": true, "energy_kJ_per_mol": 78.4, "changing_bonds_ang": ["O–H 1.22", "O–H 1.19"]}, {"between": ["intermediate 1", "an adduct"], "is_a_saddle": true, "energy_kJ_per_mol": 78.7, "changing_bonds_ang": ["O–H 1.26", "O–H 1.05", "O–H 1.48", "O–H 1.16"]}, {"between": ["intermediate 3", "an adduct"], "is_a_saddle": true, "energy_kJ_per_mol": 79.6, "changing_bonds_ang": ["O–H 1.22", "O–H 1.20"]}, {"between": ["intermediate 1", "an adduct"], "is_a_saddle": true, "energy_kJ_per_mol": 94.3, "changing_bonds_ang": ["O–H 1.58", "O–H 1.17", "O–H 1.02", "O–H 1.26"]}, {"between": ["the products' complex", "an adduct"], "is_a_saddle": true, "energy_kJ_per_mol": 100.0, "changing_bonds_ang": ["Si–O 1.88", "O–H 1.26", "O–H 1.17"]}]}, "starts_in_the_search": 9069, "series": ["Si–OSiH₃, with OH or OSiH₃ on the centre, in which what changes is the number of OSiH₃ groups on the centre", "Si(OSiH₃)–OSiH₃, with OH or F on the centre, in which what changes is the number of F groups on the centre", "Si(OSiH₃)(OH)₂–OSiH₃ with each etchant"], "structures_ang": {"the separate cluster": ["O -2.441 0.734 0.450", "Si -0.810 0.674 0.385", "O -0.113 2.071 0.872", "O -0.294 0.429 -1.129", "Si 0.935 0.482 -2.228", "O -0.396 -0.566 1.340", "Si 0.429 -1.984 1.510", "H -2.897 1.464 0.005", "H -0.295 2.407 1.763", "H 0.892 1.777 -2.947", "H 2.237 0.339 -1.533", "H 0.745 -0.633 -3.183", "H 1.373 -1.848 2.644", "H 1.174 -2.278 0.263", "H -0.540 -3.069 1.789"], "the reactants' complex": ["O -1.831 -0.103 0.398", "Si -0.374 0.321 0.974", "O 0.785 -0.764 0.585", "O 0.096 1.754 0.327", "Si 1.103 3.020 0.726", "O -0.488 0.533 2.574", "Si -0.088 0.141 4.123", "O 0.098 -3.299 -0.036", "O -1.001 2.060 -2.278", "O -1.591 -1.888 -1.655", "O 2.100 -0.383 -1.792", "O -0.131 -0.233 -3.026", "H -1.871 -0.707 -0.383", "H 2.599 0.449 -1.814", "H 1.224 3.866 -0.480", "H 0.510 3.792 1.842", "H 2.427 2.490 1.126", "H 0.437 1.352 4.794", "H 0.945 -0.923 4.120", "H -1.302 -0.336 4.825", "H -0.297 -3.862 0.650", "H 0.549 -1.720 0.455", "H 0.819 -3.826 -0.417", "H -1.969 2.126 -2.268", "H -0.729 2.057 -1.336", "H -1.040 -2.552 -1.173", "H -2.315 -2.374 -2.080", "H 1.762 -0.469 -0.869", "H 0.801 -0.283 -2.580", "H -0.710 -0.923 -2.558", "H -0.517 0.686 -2.775"], "saddle 1": ["O 2.246 -0.061 -0.782", "Si 0.998 -0.500 0.193", "O 0.272 0.653 1.154", "O 1.884 -1.312 1.350", "Si 3.443 -1.627 1.755", "O 0.001 -1.720 -0.305", "Si 0.156 -3.369 -0.140", "O -2.294 1.134 1.051", "O -0.255 0.599 -1.286", "O -0.049 3.314 -1.432", "O -2.768 -0.953 -0.370", "O -2.559 3.276 -0.295", "H 2.043 0.455 -1.575", "H 0.585 0.639 2.073", "H 4.121 -2.402 0.686", "H 3.431 -2.426 3.003", "H 4.193 -0.368 1.987", "H -0.873 -3.967 -1.020", "H 1.506 -3.801 -0.568", "H -0.087 -3.777 1.262", "H 0.073 3.711 -2.309", "H -2.598 0.324 0.499", "H -2.444 1.992 0.489", "H -1.293 1.009 1.131", "H -0.269 0.229 -2.182", "H -0.130 1.576 -1.384", "H 0.638 3.712 -0.873", "H -3.221 -1.670 0.101", "H -1.835 -1.247 -0.457", "H -1.692 3.379 -0.757", "H -3.222 3.201 -0.999"], "intermediate 1": ["O -0.938 -2.712 -0.777", "Si -0.322 -1.290 -0.223", "O 0.760 -1.283 1.046", "O -1.186 0.084 -0.390", "Si -1.592 1.301 -1.414", "O 0.807 -1.086 -1.476", "Si 1.095 -1.884 -2.894", "O 1.469 2.567 0.793", "O 0.633 0.961 2.560", "O -2.146 0.734 2.644", "O -1.737 -1.600 1.393", "O 2.289 1.191 -1.125", "H -1.695 -3.083 -0.301", "H 1.686 -1.324 0.759", "H -3.068 1.349 -1.532", "H -1.102 2.583 -0.855", "H -0.994 1.085 -2.754", "H -0.126 -1.937 -3.734", "H 1.578 -3.263 -2.639", "H 2.147 -1.119 -3.605", "H 1.788 1.983 -0.033", "H 0.715 3.111 0.501", "H 1.129 1.931 1.544", "H 0.721 0.073 2.125", "H 1.174 0.933 3.365", "H -1.196 0.957 2.761", "H -2.507 0.665 3.541", "H -1.439 -2.228 2.070", "H -1.944 -0.754 1.883", "H 1.761 0.367 -1.274", "H 2.241 1.688 -1.958"], "saddle 2": ["O -0.907 -1.464 -0.515", "Si -0.107 -0.168 0.130", "O 0.508 1.024 -0.842", "O -1.642 0.782 0.365", "Si -2.150 1.436 1.833", "O 0.141 -0.098 1.757", "Si 1.286 -0.429 2.896", "O -2.968 1.290 -1.590", "O -0.909 2.232 -2.880", "O 1.489 -1.162 -0.066", "O 2.929 0.110 -1.883", "O 1.463 -3.748 0.167", "H -1.874 -1.414 -0.486", "H 1.384 0.876 -1.256", "H -2.466 0.373 2.808", "H -3.388 2.174 1.487", "H -1.145 2.377 2.367", "H 0.744 0.039 4.192", "H 1.547 -1.887 2.965", "H 2.547 0.288 2.595", "H -3.299 0.481 -2.015", "H 2.986 -0.176 -2.809", "H -2.281 1.692 -2.214", "H -0.832 3.199 -2.846", "H -0.324 1.894 -2.160", "H -2.305 1.002 -0.579", "H 2.142 -0.886 -0.763", "H 1.547 -3.991 1.103", "H 3.809 0.450 -1.654", "H 1.461 -2.172 0.003", "H 0.612 -4.125 -0.110"], "intermediate 2": ["O -1.379 -1.335 -0.212", "Si -0.448 -0.054 0.250", "O 0.073 1.036 -0.857", "O -1.974 1.029 0.517", "Si -2.477 1.688 2.001", "O -0.114 0.197 1.840", "Si 0.575 -0.502 3.166", "O -3.238 1.723 -1.573", "O 3.276 0.103 0.093", "O 1.025 -1.168 0.084", "O 2.229 0.322 -2.437", "O 1.318 -2.331 -2.273", "H -2.336 -1.192 -0.227", "H 0.850 0.811 -1.422", "H -2.721 0.596 2.961", "H -3.739 2.384 1.671", "H -1.474 2.647 2.500", "H 0.155 0.293 4.342", "H 0.106 -1.900 3.307", "H 2.052 -0.481 3.046", "H -3.747 0.981 -1.939", "H 1.995 -0.611 -2.630", "H -2.628 1.985 -2.282", "H 4.069 -0.445 0.195", "H 3.202 0.292 -0.869", "H -2.482 1.312 -0.337", "H 1.933 -0.718 0.183", "H 1.918 -3.094 -2.313", "H 2.395 0.746 -3.293", "H 1.081 -1.701 -0.764", "H 0.508 -2.615 -2.726"], "intermediate 3": ["O -2.559 -0.340 -1.244", "Si -1.247 0.135 -0.373", "O -1.356 1.874 -0.991", "O 0.263 0.056 -0.975", "Si 1.476 -0.796 -1.679", "O -1.166 -1.645 0.234", "Si -2.064 -2.984 -0.302", "O 0.692 -1.971 1.885", "O 2.625 2.267 0.496", "O 0.774 3.172 -1.222", "O -1.412 0.679 1.186", "O 1.213 0.692 2.282", "H -2.946 0.291 -1.868", "H -0.468 2.434 -1.066", "H 1.597 -0.383 -3.096", "H 2.737 -0.498 -0.963", "H 1.193 -2.250 -1.608", "H -1.471 -4.125 0.429", "H -1.887 -3.149 -1.757", "H -3.482 -2.809 0.066", "H 1.449 -2.458 1.521", "H -0.384 -1.825 0.920", "H -2.047 2.445 -0.615", "H 1.025 -1.062 2.100", "H 3.244 1.686 0.027", "H 1.469 2.852 -0.578", "H 0.655 4.117 -1.038", "H 1.324 0.982 3.201", "H -1.705 0.022 1.836", "H 0.287 0.912 2.044", "H 2.171 1.681 1.148"], "saddle 3": ["O -2.550 -0.310 -1.230", "Si -1.242 0.204 -0.365", "O -1.304 1.890 -0.920", "O 0.272 0.042 -0.949", "Si 1.465 -0.840 -1.644", "O -1.181 -1.654 0.241", "Si -2.065 -2.975 -0.339", "O 0.727 -1.979 1.892", "O 2.524 2.324 0.466", "O 0.752 3.108 -1.253", "O -1.410 0.653 1.229", "O 1.206 0.717 2.262", "H -2.942 0.328 -1.844", "H -0.274 2.520 -1.071", "H 1.562 -0.482 -3.079", "H 2.743 -0.520 -0.966", "H 1.186 -2.291 -1.519", "H -1.491 -4.143 0.367", "H -1.873 -3.110 -1.795", "H -3.490 -2.813 0.009", "H 1.488 -2.459 1.529", "H -0.408 -1.840 0.903", "H -1.991 2.459 -0.539", "H 1.049 -1.066 2.090", "H 3.196 1.777 0.030", "H 1.453 2.809 -0.574", "H 0.609 4.060 -1.117", "H 1.323 1.014 3.178", "H -1.690 -0.046 1.839", "H 0.265 0.893 2.042", "H 2.093 1.727 1.128"], "the products' complex": ["O -0.100 1.875 -0.177", "Si 1.022 0.870 -0.848", "O 1.444 -0.174 0.336", "O 2.266 1.763 -1.368", "Si 3.555 1.976 -2.375", "O -1.471 -1.767 -1.523", "Si -3.114 -1.600 -1.683", "O 1.316 0.477 2.988", "O -2.190 1.051 1.404", "O -1.001 -0.750 2.702", "O 0.464 0.028 -2.117", "O -0.189 -2.307 0.786", "H 0.562 -1.702 0.567", "H 1.498 0.138 1.273", "H 3.819 3.428 -2.475", "H 3.245 1.422 -3.714", "H 4.739 1.285 -1.811", "H -3.342 -1.106 -3.058", "H -3.798 -2.901 -1.480", "H -3.648 -0.622 -0.700", "H -0.752 -1.462 2.021", "H 1.984 0.097 3.582", "H 1.251 1.415 3.232", "H -1.490 1.372 0.784", "H -2.901 0.705 0.841", "H -0.131 -0.298 2.936", "H -0.322 2.701 -0.634", "H -1.549 -0.028 2.174", "H -0.271 -0.620 -1.969", "H -1.090 -2.085 -0.663", "H 0.195 -3.179 0.970"]}, "run_times": ["search by a learned potential (OrbMol-v2) plus a model of solvation (31 atoms): 804 s on 32 vCPUs (Intel Xeon).", "convergence of saddles, with the descents to their ends, by B3LYP-D4 in C-PCM water, in PySCF, 11 runs (31 atoms): 257 to 1,250 s each on 16 vCPUs (AMD EPYC, Intel Xeon).", "relaxation of the lowest candidates by B3LYP-D4 in C-PCM water, in PySCF, 6 runs (31 atoms): 77 to 765 s each on 16 vCPUs (AMD EPYC).", "vibrations by B3LYP-D4 in C-PCM water, in PySCF, 8 runs (31 atoms): 543 to 968 s each on 32 vCPUs (AMD EPYC, Intel Xeon).", "def2-TZVPD single points in PySCF, in four functionals in SMD water, and in ωB97M-V also in C-PCM and a vacuum, 14 runs (31 atoms): 476 to 965 s each on 8 vCPUs (AMD EPYC, Intel Xeon).", "search by a learned potential (OrbMol-v2) plus a model of solvation, 3 runs (12 to 16 atoms): 74 to 562 s each on 16 vCPUs (AMD EPYC).", "relaxation of the lowest candidates by B3LYP-D4 in C-PCM water, in PySCF, 5 runs (3 to 16 atoms): 17 to 315 s each on 4 vCPUs (AMD EPYC, Intel Xeon).", "vibrations by B3LYP-D4 in C-PCM water, in PySCF (15 atoms): 145 s on 16 vCPUs (AMD EPYC).", "vibrations by B3LYP-D4 in C-PCM water, in PySCF, 4 runs (3 to 16 atoms): 7 to 362 s each on 4 vCPUs (AMD EPYC).", "search by a learned potential (OrbMol-v2) plus a model of solvation, 2 runs (3 to 6 atoms): 10 to 18 s each on 4 vCPUs (AMD EPYC).", "def2-TZVPD single points in PySCF, in four functionals in SMD water, and in ωB97M-V also in C-PCM and a vacuum, 5 runs (3 to 16 atoms): 18 to 253 s each on 4 vCPUs (AMD EPYC)."]}